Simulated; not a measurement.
{"formula": "C17H13IN2O2Pd", "space_group": "P-1", "property": "relaxed structure and formation energy", "method": {"name": "r²SCAN+rVV10", "program": "dft", "known_error": "On molecular and organic crystals with hydrogen in our tests, none with a Hubbard U, it put 14 formation energies 0.1 eV per atom below their measured enthalpies, and made volumes 5% too small, on average. Its competing phases and elements may have used any of our builds. Put on one zero, their energies agreed within 0.13 meV per atom in nine of ten, but about one magnetic run in fifty ended in another state."}, "notes": ["The values with spin–orbit coupling rest on a further run, with no atom moved. All the others leave it out.", "The hull is built from a list of measured and predicted phases of these elements, in the same method. Most of those were relaxed by a learned potential and then loosely by DFT, which in a few left the potential's cell as it was.", "In our tests the cohesive energies of 22 transition metals missed by 0.4 eV per atom on average, and a compound carries its elements' errors in proportion.", "The formation energy leaves out zero-point energy, which matters with so much hydrogen.", "The cohesive energy is relative to free atoms, and not to free molecules.", "An organic compound can lie far above the hull and still keep, since its bonds change only over high barriers.", "The groups are judged by their atoms' distances, and leave out bonds to metals.", "A label such as N1 counts that element's sites, in the structure's order.", "Our list of phases has no other structure of this formula, so none was compared.", "In a crystal of molecules, the gap in r²SCAN+rVV10 was typically 35 to 45% narrower than by G₀W₀ in our tests."], "values": {"formation_energy_eV_per_atom": -0.102, "energy_above_hull_meV_per_atom": 220, "cohesive_energy_eV_per_atom": 5.17, "band_gap_eV": 2.16, "gap_is_direct": true, "least_direct_gap_eV": 2.16, "density_g_per_cm3": 2.16, "volume_Å3_per_atom": 10.91, "magnetic_order": "none", "formation_energy_with_spin_orbit_eV_per_atom": -0.101, "band_gap_with_spin_orbit_eV": 2.13, "least_direct_gap_with_spin_orbit_eV": 2.13, "covalent_groups_of_non_metals_per_formula_unit": {"C10H8N2": 1, "C7H5O2": 1}, "dimensions_of_bonding": 0, "is_polar": false, "nearest_neighbours_Å": {"H–O": 1.0, "H–C": 1.08, "C–O": 1.24, "N–C": 1.34, "C–C": 1.38, "Pd–C": 1.96, "Pd–I": 2.6}, "neighbours": {"N1 and N2": "2 C at 1.34 to 1.36 Å (119° apart) and 1 Pd at 2.09 to 2.16 Å", "H1, H2, H3, H4, H5, H6, H7, H8, H9, H10, H11 and H13": "1 C at 1.08 to 1.09 Å", "H12": "1 O at 1.00 Å, facing 1 O at 1.63 Å (O–H···O 150°)", "Pd": "1 C at 1.96 Å, 2 N at 2.09 and 2.16 Å and 1 I at 2.60 Å [PdCN₂I square, angles 78 to 98°]", "C1, C2, C6, C8, C9, C10, C11, C14, C15 and C17": "1 H at 1.08 to 1.09 Å and 2 C at 1.38 to 1.40 Å (C–C–C 119 to 121°)", "C3 and C7": "1 N at 1.35 to 1.36 Å and 2 C at 1.39 to 1.47 Å", "C4 and C5": "1 H at 1.08 Å, 1 N at 1.34 Å and 1 C at 1.38 to 1.39 Å (N–C–C 122 to 123°)", "C12": "1 O at 1.24 Å, 1 C at 1.47 Å (O–C–C 120°) and 1 Pd at 1.96 Å", "C13": "3 C (1 at 1.40, 1 at 1.42 and 1 at 1.47 Å)", "C16": "1 O at 1.34 Å and 2 C at 1.40 and 1.42 Å", "O1": "1 H at 1.00 Å and 1 C at 1.34 Å", "O2": "1 C at 1.24 Å", "I": "1 Pd at 2.60 Å"}, "shortest_distances_of_other_pairs_Å": {"Pd–O": 2.78}, "lowest_mixture_of_other_formulas": [{"formula": "C", "share_of_atoms": 0.458}, {"formula": "NH3·H2O", "space_group": "Pbca", "share_of_atoms": 0.194, "formation_energy_eV_per_atom": -0.675}, {"formula": "NH4I", "space_group": "P4/nmm", "share_of_atoms": 0.167, "formation_energy_eV_per_atom": -0.499, "structure_is_from": "the Materials Project"}, {"formula": "H2O", "space_group": "R-3", "share_of_atoms": 0.083, "formation_energy_eV_per_atom": -1.067, "structure_is_from": "the Materials Project"}, {"formula": "CH4", "space_group": "I-43m", "share_of_atoms": 0.069, "formation_energy_eV_per_atom": -0.258, "structure_is_from": "the Materials Project"}, {"formula": "Pd", "share_of_atoms": 0.028}], "energy_above_that_mixture_meV_per_atom": 220}, "structure": {"cell": {"a": 8.476, "b": 9.095, "c": 10.897, "alpha": 74.67, "beta": 92.79, "gamma": 77.47}, "sites": [["N", "2i", 0.0459, 0.0164, 0.2217], ["N", "2i", 0.0703, 0.813, 0.6227], ["H", "2i", 0.0549, 0.6369, 0.5402], ["H", "2i", 0.1218, 0.3311, 0.8216], ["H", "2i", 0.1189, 0.7369, 0.0696], ["H", "2i", 0.1221, 0.442, 0.0779], ["H", "2i", 0.14, 0.6476, 0.8799], ["H", "2i", 0.2186, 0.9592, 0.1034], ["H", "2i", 0.2503, 0.1694, 0.6871], ["H", "2i", 0.2909, 0.6662, 0.4165], ["H", "2i", 0.3468, 1.032, 0.5825], ["H", "2i", 0.3785, 0.6027, 0.7574], ["H", "2i", 0.4112, 0.6444, 0.1724], ["H", "2i", 0.4349, 0.9382, 0.8919], ["H", "2i", 0.4349, 0.8733, 0.4343], ["Pd", "2i", 0.1431, 0.1845, 0.2767], ["C", "2i", 0.0575, 0.804, 0.1294], ["C", "2i", 0.0755, 0.2326, 0.8109], ["C", "2i", 0.0848, 0.0175, 0.7201], ["C", "2i", 0.1143, 0.9291, 0.1479], ["C", "2i", 0.123, 0.7232, 0.5468], ["C", "2i", 0.1477, 0.1417, 0.7357], ["C", "2i", 0.1508, 0.9217, 0.6367], ["C", "2i", 0.2226, 0.4243, 0.0211], ["C", "2i", 0.2335, 0.5389, 0.9119], ["C", "2i", 0.2546, 0.7401, 0.4784], ["C", "2i", 0.2844, 0.9441, 0.5713], ["C", "2i", 0.3326, 0.1617, 0.1813], ["C", "2i", 0.3418, 0.2828, 0.0637], ["C", "2i", 0.3353, 0.8539, 0.4896], ["C", "2i", 0.3662, 0.5131, 0.8422], ["C", "2i", 0.4752, 0.2586, 0.9918], ["C", "2i", 0.485, 0.3744, 0.8808], ["O", "2i", 0.4046, 0.8723, 0.9715], ["O", "2i", 0.4418, 0.0394, 0.218], ["I", "2i", 0.2587, 0.3794, 0.3712]], "relaxed_in": "r²SCAN+rVV10", "before_relaxation": {"source": "a measured one from the Crystallography Open Database", "space_group": "P-1", "cell": {"a": 8.828, "b": 9.232, "c": 10.789, "alpha": 74.1, "beta": 89.03, "gamma": 76.71}, "sites": [["N", "2i", 0.051, 0.0187, 0.2264], ["N", "2i", 0.0752, 0.8139, 0.6128], ["H", "2i", 0.0777, 0.6533, 0.5227], ["H", "2i", 0.1079, 0.2999, 0.8289], ["H", "2i", 0.1208, 0.7577, 0.0745], ["H", "2i", 0.1309, 0.4318, 0.0682], ["H", "2i", 0.1506, 0.6227, 0.8798], ["H", "2i", 0.2142, 0.9542, 0.1139], ["H", "2i", 0.2363, 0.1474, 0.699], ["H", "2i", 0.3092, 0.6688, 0.4192], ["H", "2i", 0.3571, 0.9887, 0.5939], ["H", "2i", 0.3786, 0.5862, 0.7617], ["H", "2i", 0.4271, 0.6354, 0.1689], ["H", "2i", 0.4317, 0.9253, 0.9068], ["H", "2i", 0.4479, 0.8435, 0.4531], ["Pd", "2i", 0.1376, 0.1843, 0.2855], ["C", "2i", 0.0668, 0.8157, 0.1289], ["C", "2i", 0.0681, 0.218, 0.815], ["C", "2i", 0.0822, 0.0102, 0.7171], ["C", "2i", 0.1213, 0.9331, 0.1525], ["C", "2i", 0.1336, 0.7248, 0.5357], ["C", "2i", 0.1428, 0.1281, 0.7379], ["C", "2i", 0.155, 0.9151, 0.6326], ["C", "2i", 0.2218, 0.4182, 0.0202], ["C", "2i", 0.2322, 0.5321, 0.9084], ["C", "2i", 0.2718, 0.7325, 0.4743], ["C", "2i", 0.2983, 0.9221, 0.5757], ["C", "2i", 0.3304, 0.1629, 0.1859], ["C", "2i", 0.3401, 0.2836, 0.0652], ["C", "2i", 0.3536, 0.8344, 0.4949], ["C", "2i", 0.3677, 0.5097, 0.8385], ["C", "2i", 0.4746, 0.2648, 0.9938], ["C", "2i", 0.4835, 0.3785, 0.8806], ["O", "2i", 0.4068, 0.8601, 0.9698], ["O", "2i", 0.4336, 0.0485, 0.2239], ["I", "2i", 0.2386, 0.3788, 0.376]]}}, "measured": ["Measured at 173 K: a = 8.828 Å, b = 9.232 Å, c = 10.789 Å, α = 74.10°, β = 89.03° and γ = 76.71° (Vicente et al., Organometallics, 2001; COD 4077285). The relaxed volume is 4.4% smaller. In the measured cell, the relaxed fractional coordinates put every atom but H within 0.21 Å of its measured place, and every H within 0.38 Å. A measured place of H is often rough, above all where it was found with X-rays, which hardly see H and put it too near the atom that it is bonded to. One C atom's nearest O in the measured crystal lies at 1.20 Å, and in the relaxed one those two lie 1.24 Å apart. Either the calculation or the measurement may be at fault, since published coordinates are often much less sure than the cell."], "notes_on_the_results": {"notes": ["DFT reaches this structure both by itself and after a learned potential has taken the relaxation's first steps. No distortion of lower symmetry was looked for, except any that an order of spins or orbitals brings, so the crystal may be unstable against one.", "The strongest bonds, judged by their lengths, form separate PdC₁₇O₂N₂H₁₃I groups, and the shortest contact between those is H–H at 2.20 Å. Between atoms other than H it is C–O at 3.23 Å.", "The formation energy is relative to N₂ molecules, H₂ molecules, fcc Pd (ferromagnetic in r²SCAN+rVV10, unlike the real metal; the moments lower that metal by about 10 meV per Pd atom), graphite, O₂ molecules and solid I₂.", "No moments survive from a start with parallel spins.", "The band gap is direct, at the zone-boundary point k = (0.5, 0.5, 0.5). The conduction bands are as low at the zone-boundary point k = (0, 0.5, 0.5), to within 0.01 eV. Here k is in the reciprocal axes of the conventional cell."]}, "run_times": {"relaxation_and_ground_state": ["The learned potential PET-MAD, first guess at the structure, which DFT may not use (72 atoms): 39 s on 4 vCPUs (AMD EPYC).", "r²SCAN+rVV10 single point, 3 runs (72 atoms, 12 k-points): from 9 s to 26 s (spin-polarised) on 16 vCPUs, summing to 61 s.", "r²SCAN+rVV10 relaxation, 5 runs (72 atoms): from 12 s (18 k-points, 2 steps) to 62 s (12 k-points, 20 steps) on 16 vCPUs (Intel Xeon), summing to 3.6 min.", "r²SCAN+rVV10 single point with band energies, 2 runs (72 atoms, 18 k-points): 47 s (bands at 61 k-points) and 59 s (bands at 95 k-points) on 16 vCPUs (Intel Xeon).", "r²SCAN+rVV10+SOC single point with band energies (72 atoms, 12 k-points, bands at 13 k-points): 48 s on 16 vCPUs (Intel Xeon).", "Together these used 2.0 vCPU-hours."]}}